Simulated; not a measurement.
{"formula": "SrAl2SiS6", "space_group": "C2/c", "property": "refractive index and optical absorption", "method": {"name": "r²SCAN+rVV10 by independent particles, moved to HSE06's gap, without excitons, local fields, phonons or spin–orbit coupling", "program": "dft", "known_error": "In our tests on 54 crystals with direct gaps over 1.2 eV, it missed the refractive index measured below the gap by 3% on average, while Abbe numbers were about a quarter too high, and absorption near the edge was often only half the measured."}, "notes": ["The onsets share the error of HSE06's gap. In our tests on 150 semiconductors to which it gave 1 to 4 eV, HSE06 missed the measured gap by 0.3 eV on average, and was up to about 1 eV too narrow in ionic ones.", "Coordinates of k are in the reciprocal axes of the conventional cell.", "The remaining notes are on the crystal's structure and ground state.", "The gap in r²SCAN+rVV10 is typically 20 to 30% too narrow, by our tests."], "structure": {"cell": {"a": 12.425, "b": 13.017, "c": 6.716, "beta": 115.27}, "sites": [["Sr", "4e", 0, 0.1463, 0.25], ["Al", "8f", 0.2349, 0.0854, 0.8668], ["Si", "4e", 0, 0.6962, 0.25], ["S", "8f", 0.0745, 0.3837, 0.0545], ["S", "8f", 0.1397, 0.2312, 0.6952], ["S", "8f", 0.1589, 0.0333, 0.0946]], "relaxed_in": "r²SCAN+rVV10", "starting_structure": "a calculated one from the Alexandria database"}, "values": {"refractive_index_at_long_wavelengths": 2.08, "electronic_permittivity": 4.35, "refractive_index_at_589_nm": 2.15, "refractive_index_at_589_nm_by_polarisation": {"along b": 2.11, "nearly perpendicular to the ab plane": 2.16, "at 5° from a": 2.18}, "birefringence_at_long_wavelengths": 0.061, "birefringence_at_589_nm": 0.068, "abbe_number": 24, "onset_of_direct_absorption_at_1_per_μm_eV": 4.47, "onset_above_band_gap_eV": 0.52, "onset_of_direct_absorption_at_10_per_μm_eV": 4.71, "direct_absorption_at_589_nm_per_μm": 0, "efficiency_of_an_ideal_solar_cell_0.5_μm_thick_by_direct_absorption_percent": 0.0}, "ground_state": {"method": "r²SCAN+rVV10", "program": "dft", "energy_above_hull_meV_per_atom": 81, "magnetic_order": "none"}, "notes_on_the_results": {"notes": ["Every transition is moved up by 0.67 eV, which makes the least direct gap 3.95 eV, as in HSE06. That is also its band gap.", "The transition across r²SCAN+rVV10's least direct gap, at the zone-boundary point k = (0, 1, 0), is forbidden or nearly so: its Kane energy 2|p|²/m is under 0.01 eV. The first transition at that point whose mean Kane energy is 1 eV or more lies 0.89 eV higher.", "Direct absorption that is under 1 per μm, but can still matter in a thick piece, begins at the least direct gap of 3.95 eV.", "Some polarisation reaches 1 per μm at 4.37 eV, and at 4.64 eV all of them do, a spread of 0.27 eV. The first polarisation lies nearly perpendicular to the bc plane and the last at 13° from c, 82° apart.", "Up to 11 eV, the mean ε₂, smoothed by 0.1 eV, has a peak of 8.3 at 7.3 eV."]}, "run_times": {"this_property": ["HSE06 single point with band energies (20 atoms, 12 k-points, bands at 3 k-points): 20 s on 16 vCPUs (AMD EPYC).", "r²SCAN+rVV10 single point with independent-particle optics, 2 runs (20 atoms, 40 k-points): 17 s (1 k-point for the optics, 50 empty bands) and 3.9 min (100 empty bands, k·p interpolation between the k-points) on 16 vCPUs (AMD EPYC).", "Together these used 72 vCPU-minutes."]}}